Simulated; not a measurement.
{"formula": "NaLiCuH3", "space_group": "P2_1/m", "property": "Bader charges", "method": {"name": "r²SCAN, with Bader's analysis of the density", "program": "our DFT code", "known_error": "In our tests on over 100 crystals, our DFT code's and VASP's mean charges of an element differed by 0.01 e in the median, and by about 0.3 e at most, in perchlorates, where our DFT code's match a calculation with all the electrons."}, "notes": ["Sites are numbered by element in the order of the structure's list, and are given only where an element's atoms differ by 0.05 e or more.", "A Bader charge is not an oxidation state: in a salt it's usually smaller, and in an alloy it also counts how the atoms share the space.", "Our own script averages the atoms' charges, and gives any maximum of the density on a bond between two like atoms of a non-metal or metalloid to those atoms.", "The remaining notes are on the crystal's structure and ground state.", "The gap in r²SCAN is typically 20 to 30% too narrow, by our tests."], "structure": {"cell": {"a": 6.425, "b": 3.03, "c": 7.218, "beta": 103.04}, "sites": [["Na", "2e", 0.2026, 0.25, 0.2069], ["Li", "2e", 0.6394, 0.25, 0.1327], ["Cu", "2e", 0.088, 0.25, 0.6231], ["H", "2e", 0.1158, 0.25, 0.8475], ["H", "2e", 0.5656, 0.25, 0.8618], ["H", "2e", 0.8307, 0.25, 0.4682]], "relaxed_in": "r²SCAN", "starting_structure": "a calculated one from the Alexandria database"}, "values": {"mean_charges_e": {"Na": 0.83, "Li": 0.88, "Cu": 0.15, "H": -0.62}, "charges_of_unlike_sites_e": {"H1": -0.59, "H2": -0.84, "H3": -0.43}, "mean_basin_volumes_Å3": {"Na": 9.9, "Li": 3.6, "Cu": 16.1, "H": 12.6}}, "ground_state": {"method": "r²SCAN", "program": "our DFT code", "energy_above_hull_meV_per_atom": 65, "magnetic_order": "none"}, "run_times": {"this_property": ["Our DFT code, r²SCAN single point with Bader charges (12 atoms, 270 k-points): 15 s on 4 vCPUs (Intel Xeon)."]}}